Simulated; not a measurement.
{"formula": "Nb2Pd9Al", "space_group": "P4/mmm", "property": "plasma frequency and Fermi velocity", "method": {"name": "r²SCAN", "program": "The DFT code and BoltzTraP2 26.3.1", "known_error": "In our tests on 28 metals, its plasma frequencies missed the measured ones by 13% in the median and were mostly too high, most of all in the magnets Fe and FeSn, at 1.7 and 2.6 times the measured."}, "notes": ["BoltzTraP2 interpolated the bands from 760 irreducible k-points. The sums over the Fermi surface are at 300 K, without spin–orbit coupling. The plasma frequency is Drude's, unscreened. All electrons are taken to have one mean free path λ, which isn't calculated. Correlations that make electrons heavier are left out.", "These are the figures of the magnetic order that is given, and can change much with that order."], "caution": "The crystal's structure or ground state is in some doubt; see the notes after the results.", "structure": {"cell": {"a": 3.916, "c": 11.773}, "sites": [["Nb", "2g", 0, 0, 0.3272], ["Pd", "1c", 0.5, 0.5, 0], ["Pd", "2e", 0, 0.5, 0.5], ["Pd", "2h", 0.5, 0.5, 0.3338], ["Pd", "4i", 0, 0.5, 0.1664], ["Al", "1a", 0, 0, 0]], "relaxed_in": "r²SCAN", "starting_structure": "a calculated one from the Alexandria database"}, "values": {"plasma_frequency_eV": 2.85, "rms_fermi_velocity_1e5_m_per_s": 2.53, "resistivity_times_mean_free_path_1e-16_ohm_m2": 18.5, "lowest_plasma_frequency_eV": 2.37, "highest_plasma_frequency_eV": 3.06, "resistivity_times_mean_free_path_along_best_axis_1e-16_ohm_m2": 15.8, "resistivity_times_mean_free_path_along_worst_axis_1e-16_ohm_m2": 28.4, "spin_polarisation_of_current_percent": 18}, "ground_state": {"method": "r²SCAN", "program": "dft", "energy_above_hull_meV_per_atom": 45, "magnetic_order": "ferromagnetic", "kind_of_order_is_decided_in_this_method": false}, "notes_on_the_results": {"notes": ["The plasma frequency is 3.06 eV in the ab plane and 2.37 along c, with a root mean square of 2.85.", "The resistivity times λ is 15.8 × 10⁻¹⁶ Ω m² in the ab plane and 28.4 along c, with a harmonic mean of 18.5.", "The mean plasma frequency is 2.19 eV for the majority spin and 1.83 eV for the minority spin, which add in squares. In these sums the two spins have 0.53 and 0.20 states per eV and atom, with root-mean-square velocities of 2.29 and 3.08 × 10⁵ m/s. With one relaxation time, the current's spin polarisation is 18%, in favour of the majority spin.", "The remaining notes are on the crystal's structure and ground state.", "The magnetic order is undecided, since the lowest states are too close to rank with confidence. DFT often gives a metal weak moments that the real one lacks, so this one's may not be real."]}, "run_times": {"this_property": ["r²SCAN single point with band energies, 8 runs (12 atoms, 486 k-points, spin-polarised): from 15 s (bands at 56 k-points) to 96 s (bands at 320 k-points) on 16 vCPUs, summing to 6.9 min.", "BoltzTraP2, band interpolation and Boltzmann transport, 4 runs (12 atoms): from 8 s (15 bands, 56 irreducible k-points) to 16 s (17 bands, 760 irreducible k-points) on 4 vCPUs (Intel Xeon), summing to 42 s.", "Together these used 1.9 vCPU-hours."]}}